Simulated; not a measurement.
{"formula": "Li2PbThBr8", "space_group": "P-1", "property": "refractive index and optical absorption", "method": {"name": "r²SCAN+rVV10 by independent particles, moved to HSE06's gap, without excitons, local fields, phonons or spin–orbit coupling", "program": "dft", "known_error": "In our tests on 54 crystals with direct gaps over 1.2 eV, it missed the refractive index measured below the gap by 3% on average, while Abbe numbers were about a quarter too high, and absorption near the edge was often only half the measured."}, "notes": ["If p, d or f levels of Pb form a band edge, spin–orbit coupling mixes them, which can brighten a weak or forbidden transition, though not one that parity forbids, and can shrink the spread between polarisations.", "The onsets share the error of HSE06's gap. In our tests on ten halides of Tl or Pb, HSE06 without spin–orbit coupling missed the measured gap by 0.3 eV on average, either way.", "In our tests on five halides of Tl or Pb, HSE06's gap with the coupling was 0.4 to 1.0 eV narrower than the measured one.", "Coordinates of k are in the reciprocal axes of the conventional cell.", "The remaining notes are on the crystal's structure and ground state.", "Without spin–orbit coupling, the gap in r²SCAN+rVV10 of a halide of Tl or Pb is typically about 10% too narrow.", "With spin–orbit coupling a gap in r²SCAN+rVV10 is usually too narrow, so it needn't be nearer the real one than the gap without."], "caution": "Some of these results are doubtful; see the notes after them.", "structure": {"cell": {"a": 6.798, "b": 6.943, "c": 8.836, "alpha": 72.11, "beta": 89.98, "gamma": 78.42}, "sites": [["Li", "2i", 0.4588, 0.3546, 0.1726], ["Pb", "1a", 0, 0, 0], ["Th", "1b", 0, 0, 0.5], ["Br", "2i", 0.1199, 0.2404, 0.6771], ["Br", "2i", 0.0981, 0.2678, 0.1993], ["Br", "2i", 0.3883, 0.7491, 0.5466], ["Br", "2i", 0.4135, 0.7389, 0.0649]], "relaxed_in": "r²SCAN+rVV10", "starting_structure": "a calculated one from the Alexandria database"}, "values": {"refractive_index_at_long_wavelengths": 1.92, "electronic_permittivity": 3.67, "refractive_index_at_589_nm": 1.97, "refractive_index_at_589_nm_by_polarisation": {"at 31° from b": 1.92, "at 44° from c": 1.99, "at 46° from c": 2.01}, "birefringence_at_long_wavelengths": 0.078, "birefringence_at_589_nm": 0.091, "abbe_number": 23, "onset_of_direct_absorption_at_1_per_μm_eV": 4.54, "onset_above_band_gap_eV": 0.24, "onset_of_direct_absorption_at_10_per_μm_eV": 4.82, "direct_absorption_at_589_nm_per_μm": 0, "efficiency_of_an_ideal_solar_cell_0.5_μm_thick_by_direct_absorption_percent": 0.0}, "ground_state": {"method": "r²SCAN+rVV10", "program": "dft", "energy_above_hull_meV_per_atom": 58, "magnetic_order": "none"}, "notes_on_the_results": {"notes": ["Every transition is moved up by 0.75 eV, which makes the least direct gap 4.49 eV, as in HSE06. The band gap in HSE06 is 4.30 eV, and without phonons nothing is absorbed between the two.", "The transition across r²SCAN+rVV10's least direct gap, at the zone-boundary point k = (0, 0, 0.5), is forbidden or nearly so: its Kane energy 2|p|²/m is under 0.01 eV. The first transition at that point whose mean Kane energy is 1 eV or more lies 0.30 eV higher.", "Some polarisation reaches 1 per μm at 4.50 eV, and at 4.63 eV all of them do, a spread of 0.12 eV. The first polarisation lies at 15° from b and the last at 30° from c, 58° apart.", "Up to 11 eV, the mean ε₂, smoothed by 0.1 eV, has peaks of 8.2 at 6.0 eV and 4.3 at 9.5 eV.", "Spin–orbit coupling, which is left out, narrows the least direct gap by 0.67 eV, and may move the onsets by as much."]}, "run_times": {"this_property": ["HSE06 single point with band energies (12 atoms, 18 k-points, bands at 8 k-points): 15 s on 16 vCPUs (Intel Xeon).", "r²SCAN+rVV10 single point with independent-particle optics (12 atoms, 48 k-points, 124 bands, k·p interpolation between the k-points): 48 s on 16 vCPUs (Intel Xeon).", "r²SCAN+rVV10 single point with independent-particle optics (12 atoms, 48 k-points, 1 k-point for the optics, 45 empty bands): 22 s on 16 vCPUs (Intel Xeon).", "Together these used 23 vCPU-minutes."]}}